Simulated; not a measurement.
{"formula": "Er2ScIn3Te6", "space_group": "C2/m", "property": "band gap", "method": {"name": "HSE06, without phonons or spin–orbit coupling", "program": "our DFT code", "known_error": "In our tests HSE06 closed several narrow gaps, of up to 0.3 eV, and an optical one of 0.75 eV. A zero can also be false where the real crystal has a lower symmetry."}, "notes": ["The calculation keeps the crystal's symmetry, so it could miss a gap that needs orbitals or charges to order, or atoms to pair.", "The remaining notes are on the crystal's structure and ground state.", "Er is calculated as trivalent, with its 4f electrons held in the core, so their moment and levels are left out. Its PAW file is pslibrary's, regenerated with an added f projector that was set by agreement with VASP.", "The ground state's values with spin–orbit coupling are our DFT code's without it, plus the changes that VASP finds in r²SCAN, since our DFT code can't add it with our PAW files that hold 4f electrons in the core."], "caution": "Some of these results are doubtful; see the notes after them.", "structure": {"cell": {"a": 7.434, "b": 12.867, "c": 8.356, "beta": 107.23}, "sites": [["Er", "4g", 0, 0.3338, 0], ["Sc", "2a", 0, 0, 0], ["In", "2d", 0, 0.5, 0.5], ["In", "4h", 0, 0.17, 0.5], ["Te", "4i", 0.2517, 0, 0.7813], ["Te", "8j", 0.2339, 0.1623, 0.2149]], "relaxed_in": "r²SCAN+rVV10", "starting_structure": "a calculated one from the Alexandria database"}, "values": {"band_gap_eV": 0.0}, "ground_state": {"method": "r²SCAN+rVV10", "program": "our DFT code", "energy_above_hull_meV_per_atom": 25, "band_gap_eV": 0.0, "band_gap_with_spin_orbit_eV": 0.0, "magnetic_order_without_4f_moments": "none"}, "notes_on_the_results": {"notes": ["The bands touch, cross or nearly do, so any gap is under 0.05 eV.", "The band edges aren't followed once the gap has closed, so how far the bands overlap or have crossed is unknown.", "With spin–orbit coupling a gap may open where bands touch or cross."]}, "run_times": {"this_property": ["Our DFT code, HSE06 single point with band energies (12 atoms, 45 k-points, bands at 7 k-points): 8.8 min on 16 vCPUs (Intel Xeon)."]}}